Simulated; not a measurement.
{"formula": "RbNaSiF6", "space_group": "P312", "property": "electric field gradients and quadrupole couplings", "method": {"name": "r²SCAN", "program": "dft", "known_error": "In our tests on 74 crystals, 83 quadrupole couplings of various elements lay typically 10% from the measured ones, and within 25% four times in five, though small ones can be far off."}, "notes": ["The gradients are for atoms at rest. Vzz is the tensor's principal value of largest size. A coupling is the size of eQVzz/h, for the isotope's tabulated quadrupole moment Q (Stone, IAEA, INDC(NDS)-0833, 2021).", "The remaining notes are on the crystal's structure and ground state.", "The gap of a halide in r²SCAN is typically 25 to 35% too narrow, by our tests."], "structure": {"cell": {"a": 5.483, "c": 5.667}, "sites": [["Rb", "1a", 0, 0, 0], ["Na", "1d", "1/3", "2/3", 0.5], ["Si", "1f", "2/3", "1/3", 0.5], ["F", "6l", 0.4169, 0.0764, 0.6724]], "relaxed_in": "r²SCAN", "starting_structure": "a calculated one from the Alexandria database"}, "values": {"sites": {"Rb": {"Vzz_1e21_V_per_m2": -3.67, "asymmetry": 0.0, "isotope": "87Rb", "quadrupole_coupling_size_MHz": 11.9, "highest_NQR_line_MHz": 5.93}, "Na": {"Vzz_1e21_V_per_m2": 1.16, "asymmetry": 0.0, "Vzz_axis": "along c", "isotope": "23Na", "quadrupole_coupling_size_MHz": 2.92, "highest_NQR_line_MHz": 1.46}, "Si": {"Vzz_1e21_V_per_m2": 0.071, "asymmetry": 0.0}, "F": {"Vzz_1e21_V_per_m2": 11.7, "asymmetry": 0.08}}}, "ground_state": {"method": "r²SCAN", "program": "dft", "energy_above_hull_meV_per_atom": 27, "magnetic_order": "none"}, "run_times": {"this_property": ["r²SCAN single point with electric field gradients (9 atoms, 7×7×7 k-mesh): 8 s on 4 vCPUs (Intel Xeon)."]}}